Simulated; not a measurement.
{"series": "Guests in ZrC, on the C site", "what_changes": "the guest", "about": "These values are gathered from the members' own records, and the series may have further members that aren't given here. A pair of members is compared in the methods that have both. The methods disagree on it if two put it in opposite orders, each by more than any stated margin, and it's otherwise too close to tell if one is within that margin. Signs are counted likewise. A percentage is null where the mean size is within the margin. Agreement between methods doesn't show that they're right.", "quantities": [{"quantity": "the solution energy from the guest's element, with the replaced atom going to its own pure element, in eV", "methods_and_checks": ["Calculated in the DFT code at 0 K, at r²SCAN's structures, which began from a learned potential's search. The other methods are single points. These solution energies haven't been checked against measurements."], "members": [{"member": "Be", "r²SCAN": 3.06, "PBEsol": 2.67, "RPBE": 2.64, "optB86b-vdW": 2.8}, {"member": "Si", "r²SCAN": 2.77, "PBEsol": 2.37, "RPBE": 2.49, "optB86b-vdW": 2.57}, {"member": "Mn", "r²SCAN": 5.76, "PBEsol": 5.94, "RPBE": 5.57, "optB86b-vdW": 5.88}, {"member": "Fe", "r²SCAN": 5.35, "PBEsol": 5.37, "RPBE": 5.04, "optB86b-vdW": 5.3}, {"member": "Co", "r²SCAN": 4.54, "PBEsol": 4.48, "RPBE": 4.32, "optB86b-vdW": 4.45}, {"member": "Ni", "r²SCAN": 3.22, "PBEsol": 2.92, "RPBE": 2.9, "optB86b-vdW": 2.94}, {"member": "Cu", "r²SCAN": 3.08, "PBEsol": 2.84, "RPBE": 2.82, "optB86b-vdW": 2.89}, {"member": "Zn", "r²SCAN": 3.29, "PBEsol": 2.96, "RPBE": 3.06, "optB86b-vdW": 3.08}, {"member": "Ge", "r²SCAN": 2.81, "PBEsol": 2.5, "RPBE": 2.72, "optB86b-vdW": 2.66}, {"member": "Ru", "r²SCAN": 6.35, "PBEsol": 6.33, "RPBE": 6.06, "optB86b-vdW": 6.29}, {"member": "Rh", "r²SCAN": 4.32, "PBEsol": 4.42, "RPBE": 4.2, "optB86b-vdW": 4.36}, {"member": "Pd", "r²SCAN": 3.45, "PBEsol": 3.46, "RPBE": 3.36, "optB86b-vdW": 3.47}, {"member": "Ag", "r²SCAN": 4.5, "PBEsol": 4.33, "RPBE": 4.34, "optB86b-vdW": 4.4}, {"member": "Cd", "r²SCAN": 5.18, "PBEsol": 4.89, "RPBE": 5.03, "optB86b-vdW": 5.01}, {"member": "In", "r²SCAN": 5.75, "PBEsol": 5.39, "RPBE": 5.62, "optB86b-vdW": 5.57}, {"member": "Sn", "r²SCAN": 5.83, "PBEsol": 5.47, "RPBE": 5.64, "optB86b-vdW": 5.64}, {"member": "Sb", "r²SCAN": 5.17, "PBEsol": 4.94, "RPBE": 5.08, "optB86b-vdW": 5.1}, {"member": "Os", "r²SCAN": 7.31, "PBEsol": 7.35, "RPBE": 7.02, "optB86b-vdW": 7.22}, {"member": "Ir", "r²SCAN": 4.88, "PBEsol": 5.12, "RPBE": 4.79, "optB86b-vdW": 4.97}, {"member": "Pt", "r²SCAN": 3.25, "PBEsol": 3.48, "RPBE": 3.23, "optB86b-vdW": 3.4}, {"member": "Au", "r²SCAN": 3.69, "PBEsol": 3.72, "RPBE": 3.63, "optB86b-vdW": 3.74}, {"member": "Bi", "r²SCAN": 6.8, "PBEsol": 6.51, "RPBE": 6.72, "optB86b-vdW": 6.68}], "agreement": {"margin": 0.05, "PBEsol against r²SCAN": {"on_each_member's_sign": {"agree": 22, "disagree": 0}, "on_each_pair's_order": {"agree": 217, "disagree": 4, "too_close_to_tell": 10}, "mean_difference": -0.132, "mean_absolute_difference_as_percent_of_the_mean_size": 4.6, "mean_absolute_difference_in_changes_between_members_as_percent_of_their_mean_size": 15.4}, "RPBE against r²SCAN": {"on_each_member's_sign": {"agree": 22, "disagree": 0}, "on_each_pair's_order": {"agree": 220, "disagree": 1, "too_close_to_tell": 10}, "mean_difference": -0.185, "mean_absolute_difference_as_percent_of_the_mean_size": 4.1, "mean_absolute_difference_in_changes_between_members_as_percent_of_their_mean_size": 7.6}, "optB86b-vdW against r²SCAN": {"on_each_member's_sign": {"agree": 22, "disagree": 0}, "on_each_pair's_order": {"agree": 220, "disagree": 1, "too_close_to_tell": 10}, "mean_difference": -0.0882, "mean_absolute_difference_as_percent_of_the_mean_size": 2.9, "mean_absolute_difference_in_changes_between_members_as_percent_of_their_mean_size": 8.9}}}, {"quantity": "the migration barrier of the guest and a vacancy as a pair, along the easiest direction, in eV", "methods_and_checks": ["Calculated in the DFT code at 0 K, at r²SCAN's structures, which began from a learned potential's search. The other methods are single points. In compounds, activation energies were on average 51% off the measured ones, and 9 of 10 were too high. That misses our mark for the values."], "members": [{"member": "Be", "r²SCAN": 2.23, "PBEsol": 2.29, "RPBE": 2.04, "optB86b-vdW": 2.31}, {"member": "Si", "r²SCAN": 2.66, "PBEsol": 2.56, "RPBE": 2.47, "optB86b-vdW": 2.67}, {"member": "Mn", "note": "Its own record lists a doubt.", "r²SCAN": 2.42, "PBEsol": 2.04, "RPBE": 1.99, "optB86b-vdW": 2.18}, {"member": "Fe", "r²SCAN": 2.37, "PBEsol": 1.92, "RPBE": 1.95, "optB86b-vdW": 2.11}, {"member": "Co", "r²SCAN": 2.34, "PBEsol": 1.97, "RPBE": 1.92, "optB86b-vdW": 2.14}, {"member": "Ni", "r²SCAN": 2.69, "PBEsol": 2.59, "RPBE": 2.45, "optB86b-vdW": 2.74}, {"member": "Cu", "r²SCAN": 3.04, "PBEsol": 2.93, "RPBE": 2.81, "optB86b-vdW": 3.05}, {"member": "Zn", "r²SCAN": 3.26, "PBEsol": 3.19, "RPBE": 3.01, "optB86b-vdW": 3.28}, {"member": "Ge", "r²SCAN": 3.05, "PBEsol": 2.98, "RPBE": 2.75, "optB86b-vdW": 3.08}, {"member": "Ru", "r²SCAN": 2.39, "PBEsol": 2.24, "RPBE": 2.11, "optB86b-vdW": 2.33}, {"member": "Rh", "r²SCAN": 2.76, "PBEsol": 2.55, "RPBE": 2.43, "optB86b-vdW": 2.7}, {"member": "Pd", "r²SCAN": 3.23, "PBEsol": 3.05, "RPBE": 2.93, "optB86b-vdW": 3.18}, {"member": "Ag", "note": "Its own record lists a doubt.", "r²SCAN": 3.42, "PBEsol": 3.25, "RPBE": 3.14, "optB86b-vdW": 3.36}, {"member": "Cd", "note": "Its own record lists a doubt.", "r²SCAN": 3.39, "PBEsol": 3.27, "RPBE": 3.14, "optB86b-vdW": 3.36}, {"member": "In", "r²SCAN": 3.23, "PBEsol": 3.14, "RPBE": 2.96, "optB86b-vdW": 3.23}, {"member": "Sn", "r²SCAN": 3.19, "PBEsol": 3.07, "RPBE": 2.89, "optB86b-vdW": 3.17}, {"member": "Sb", "r²SCAN": 3.49, "PBEsol": 3.38, "RPBE": 3.14, "optB86b-vdW": 3.47}, {"member": "Os", "r²SCAN": 2.29, "PBEsol": 1.96, "RPBE": 1.96, "optB86b-vdW": 2.25}, {"member": "Ir", "r²SCAN": 2.8, "PBEsol": 2.56, "RPBE": 2.45, "optB86b-vdW": 2.74}, {"member": "Pt", "r²SCAN": 3.49, "PBEsol": 3.37, "RPBE": 3.17, "optB86b-vdW": 3.48}, {"member": "Au", "note": "Its own record lists a doubt.", "r²SCAN": 3.56, "PBEsol": 3.38, "RPBE": 3.25, "optB86b-vdW": 3.49}, {"member": "Bi", "r²SCAN": 3.65, "PBEsol": 3.57, "RPBE": 3.31, "optB86b-vdW": 3.63}], "agreement": {"margin": 0.05, "PBEsol against r²SCAN": {"on_each_member's_sign": {"agree": 22, "disagree": 0}, "on_each_pair's_order": {"agree": 203, "disagree": 4, "too_close_to_tell": 24}, "mean_difference": -0.168, "mean_absolute_difference_as_percent_of_the_mean_size": 5.9, "mean_absolute_difference_in_changes_between_members_as_percent_of_their_mean_size": 23.8}, "RPBE against r²SCAN": {"on_each_member's_sign": {"agree": 22, "disagree": 0}, "on_each_pair's_order": {"agree": 201, "disagree": 3, "too_close_to_tell": 27}, "mean_difference": -0.304, "mean_absolute_difference_as_percent_of_the_mean_size": 10.3, "mean_absolute_difference_in_changes_between_members_as_percent_of_their_mean_size": 13.9}, "optB86b-vdW against r²SCAN": {"on_each_member's_sign": {"agree": 22, "disagree": 0}, "on_each_pair's_order": {"agree": 202, "disagree": 6, "too_close_to_tell": 23}, "mean_difference": -0.0455, "mean_absolute_difference_as_percent_of_the_mean_size": 2.2, "mean_absolute_difference_in_changes_between_members_as_percent_of_their_mean_size": 16.3}}}, {"quantity": "the activation energy at a fixed concentration of vacancies, in eV", "methods_and_checks": ["Calculated in the DFT code at 0 K, at r²SCAN's structures, which began from a learned potential's search. The other methods are single points. In compounds, activation energies were on average 51% off the measured ones, and 9 of 10 were too high. That misses our mark for the values."], "members": [{"member": "Be", "r²SCAN": 2.16, "PBEsol": 2.22, "RPBE": 1.98, "optB86b-vdW": 2.24}, {"member": "Si", "r²SCAN": 2.53, "PBEsol": 2.44, "RPBE": 2.35, "optB86b-vdW": 2.54}, {"member": "Mn", "note": "Its own record lists a doubt.", "r²SCAN": 2.18, "PBEsol": 1.5, "RPBE": 1.64, "optB86b-vdW": 1.75}, {"member": "Fe", "r²SCAN": 2.21, "PBEsol": 1.59, "RPBE": 1.71, "optB86b-vdW": 1.82}, {"member": "Co", "r²SCAN": 2.16, "PBEsol": 1.53, "RPBE": 1.56, "optB86b-vdW": 1.72}, {"member": "Ni", "r²SCAN": 2.54, "PBEsol": 2.42, "RPBE": 2.29, "optB86b-vdW": 2.57}, {"member": "Cu", "r²SCAN": 2.92, "PBEsol": 2.82, "RPBE": 2.69, "optB86b-vdW": 2.94}, {"member": "Zn", "r²SCAN": 3.15, "PBEsol": 3.1, "RPBE": 2.91, "optB86b-vdW": 3.18}, {"member": "Ge", "r²SCAN": 2.92, "PBEsol": 2.85, "RPBE": 2.62, "optB86b-vdW": 2.96}, {"member": "Ru", "r²SCAN": 1.78, "PBEsol": 1.61, "RPBE": 1.51, "optB86b-vdW": 1.75}, {"member": "Rh", "r²SCAN": 2.48, "PBEsol": 2.22, "RPBE": 2.13, "optB86b-vdW": 2.39}, {"member": "Pd", "r²SCAN": 3.09, "PBEsol": 2.86, "RPBE": 2.76, "optB86b-vdW": 3.01}, {"member": "Ag", "note": "Its own record lists a doubt.", "r²SCAN": 3.29, "PBEsol": 3.11, "RPBE": 3.0, "optB86b-vdW": 3.23}, {"member": "Cd", "note": "Its own record lists a doubt.", "r²SCAN": 3.27, "PBEsol": 3.15, "RPBE": 3.01, "optB86b-vdW": 3.24}, {"member": "In", "r²SCAN": 3.15, "PBEsol": 3.03, "RPBE": 2.88, "optB86b-vdW": 3.12}, {"member": "Sn", "r²SCAN": 3.0, "PBEsol": 2.88, "RPBE": 2.71, "optB86b-vdW": 2.99}, {"member": "Sb", "r²SCAN": 3.27, "PBEsol": 3.17, "RPBE": 2.93, "optB86b-vdW": 3.26}, {"member": "Os", "r²SCAN": 1.66, "PBEsol": 1.28, "RPBE": 1.32, "optB86b-vdW": 1.62}, {"member": "Ir", "r²SCAN": 2.45, "PBEsol": 2.15, "RPBE": 2.07, "optB86b-vdW": 2.35}, {"member": "Pt", "r²SCAN": 3.28, "PBEsol": 3.11, "RPBE": 2.93, "optB86b-vdW": 3.24}, {"member": "Au", "note": "Its own record lists a doubt.", "r²SCAN": 3.42, "PBEsol": 3.22, "RPBE": 3.11, "optB86b-vdW": 3.35}, {"member": "Bi", "r²SCAN": 3.42, "PBEsol": 3.35, "RPBE": 3.09, "optB86b-vdW": 3.41}], "agreement": {"margin": 0.05, "PBEsol against r²SCAN": {"on_each_member's_sign": {"agree": 22, "disagree": 0}, "on_each_pair's_order": {"agree": 200, "disagree": 3, "too_close_to_tell": 28}, "mean_difference": -0.215, "mean_absolute_difference_as_percent_of_the_mean_size": 8.0, "mean_absolute_difference_in_changes_between_members_as_percent_of_their_mean_size": 32.6}, "RPBE against r²SCAN": {"on_each_member's_sign": {"agree": 22, "disagree": 0}, "on_each_pair's_order": {"agree": 206, "disagree": 0, "too_close_to_tell": 25}, "mean_difference": -0.324, "mean_absolute_difference_as_percent_of_the_mean_size": 11.8, "mean_absolute_difference_in_changes_between_members_as_percent_of_their_mean_size": 18.0}, "optB86b-vdW against r²SCAN": {"on_each_member's_sign": {"agree": 22, "disagree": 0}, "on_each_pair's_order": {"agree": 206, "disagree": 0, "too_close_to_tell": 25}, "mean_difference": -0.075, "mean_absolute_difference_as_percent_of_the_mean_size": 3.4, "mean_absolute_difference_in_changes_between_members_as_percent_of_their_mean_size": 22.3}}}, {"quantity": "the binding energy of the lowest pair of the guest and a vacancy, positive where they attract, in eV", "methods_and_checks": ["Calculated in the DFT code at 0 K, at r²SCAN's structures, which began from a learned potential's search. The other methods are single points. In compounds, activation energies were on average 51% off the measured ones, and 9 of 10 were too high. That misses our mark for the values."], "members": [{"member": "Be", "r²SCAN": 0.07, "PBEsol": 0.07, "RPBE": 0.06, "optB86b-vdW": 0.07}, {"member": "Si", "r²SCAN": 0.13, "PBEsol": 0.13, "RPBE": 0.12, "optB86b-vdW": 0.12}, {"member": "Mn", "note": "Its own record lists a doubt.", "r²SCAN": 0.24, "PBEsol": 0.55, "RPBE": 0.34, "optB86b-vdW": 0.42}, {"member": "Fe", "r²SCAN": 0.17, "PBEsol": 0.33, "RPBE": 0.24, "optB86b-vdW": 0.29}, {"member": "Co", "r²SCAN": 0.18, "PBEsol": 0.44, "RPBE": 0.36, "optB86b-vdW": 0.42}, {"member": "Ni", "r²SCAN": 0.15, "PBEsol": 0.17, "RPBE": 0.16, "optB86b-vdW": 0.16}, {"member": "Cu", "r²SCAN": 0.12, "PBEsol": 0.11, "RPBE": 0.12, "optB86b-vdW": 0.11}, {"member": "Zn", "r²SCAN": 0.1, "PBEsol": 0.09, "RPBE": 0.1, "optB86b-vdW": 0.09}, {"member": "Ge", "r²SCAN": 0.13, "PBEsol": 0.13, "RPBE": 0.12, "optB86b-vdW": 0.13}, {"member": "Ru", "r²SCAN": 0.61, "PBEsol": 0.63, "RPBE": 0.61, "optB86b-vdW": 0.58}, {"member": "Rh", "r²SCAN": 0.29, "PBEsol": 0.33, "RPBE": 0.3, "optB86b-vdW": 0.31}, {"member": "Pd", "r²SCAN": 0.14, "PBEsol": 0.19, "RPBE": 0.17, "optB86b-vdW": 0.17}, {"member": "Ag", "note": "Its own record lists a doubt.", "r²SCAN": 0.13, "PBEsol": 0.14, "RPBE": 0.14, "optB86b-vdW": 0.14}, {"member": "Cd", "note": "Its own record lists a doubt.", "r²SCAN": 0.13, "PBEsol": 0.12, "RPBE": 0.13, "optB86b-vdW": 0.12}, {"member": "In", "r²SCAN": 0.08, "PBEsol": 0.11, "RPBE": 0.09, "optB86b-vdW": 0.1}, {"member": "Sn", "r²SCAN": 0.18, "PBEsol": 0.19, "RPBE": 0.17, "optB86b-vdW": 0.18}, {"member": "Sb", "r²SCAN": 0.22, "PBEsol": 0.22, "RPBE": 0.21, "optB86b-vdW": 0.21}, {"member": "Os", "r²SCAN": 0.63, "PBEsol": 0.67, "RPBE": 0.63, "optB86b-vdW": 0.62}, {"member": "Ir", "r²SCAN": 0.36, "PBEsol": 0.41, "RPBE": 0.38, "optB86b-vdW": 0.39}, {"member": "Pt", "r²SCAN": 0.21, "PBEsol": 0.26, "RPBE": 0.23, "optB86b-vdW": 0.24}, {"member": "Au", "note": "Its own record lists a doubt.", "r²SCAN": 0.13, "PBEsol": 0.16, "RPBE": 0.14, "optB86b-vdW": 0.14}, {"member": "Bi", "r²SCAN": 0.23, "PBEsol": 0.23, "RPBE": 0.22, "optB86b-vdW": 0.22}], "agreement": {"margin": 0.05, "PBEsol against r²SCAN": {"on_each_member's_sign": {"agree": 22, "disagree": 0}, "on_each_pair's_order": {"agree": 135, "disagree": 3, "too_close_to_tell": 93}, "mean_difference": 0.0477, "mean_absolute_difference_as_percent_of_the_mean_size": 24.0, "mean_absolute_difference_in_changes_between_members_as_percent_of_their_mean_size": 52.9}, "RPBE against r²SCAN": {"on_each_member's_sign": {"agree": 22, "disagree": 0}, "on_each_pair's_order": {"agree": 135, "disagree": 1, "too_close_to_tell": 95}, "mean_difference": 0.0186, "mean_absolute_difference_as_percent_of_the_mean_size": 11.4, "mean_absolute_difference_in_changes_between_members_as_percent_of_their_mean_size": 27.2}, "optB86b-vdW against r²SCAN": {"on_each_member's_sign": {"agree": 22, "disagree": 0}, "on_each_pair's_order": {"agree": 133, "disagree": 2, "too_close_to_tell": 96}, "mean_difference": 0.0273, "mean_absolute_difference_as_percent_of_the_mean_size": 17.3, "mean_absolute_difference_in_changes_between_members_as_percent_of_their_mean_size": 41.2}}}]}